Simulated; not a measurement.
{"formula": "Zn2Si2As3P", "space_group": "C2", "property": "self-trapping of a carrier as a small polaron", "of": {"carrier": "electron"}, "method": {"name": "r²SCAN supercell at one k-point, searched from several distortions in PBEsol, with the carrier's self-interaction avoided by taking its energy from an orbital of the distorted, neutral cell and its forces from a run with a twentieth of it", "program": "VASP 6.6.1, with our DFT code for the permittivities", "known_error": "In 34 cases in oxides and halides, of which only three were free holes, it agreed with measurement on whether a carrier traps itself."}, "notes": ["A starting distortion around a single atom was calculated for Si and Zn, and for no other element.", "Only a few of the crystal's bonds and sites were distorted, so a trap elsewhere isn't ruled out.", "The remaining notes are on the crystal's structure and ground state.", "The gap in r²SCAN is typically 20 to 30% too narrow, by our tests."], "structure": {"cell": {"a": 12.112, "b": 5.557, "c": 5.537, "beta": 116.85}, "sites": [["Zn", "4c", 0.1212, 0, 0.8621], ["Si", "4c", 0.1232, 0.514, 0.3786], ["As", "2a", 0, 0.2726, 0], ["As", "4c", 0.2499, 0.7599, 0.2611], ["P", "2b", 0, 0.74, 0.5]], "relaxed_in": "r²SCAN", "starting_structure": "a calculated one from the Materials Project"}, "values": {"trapping_energy_eV": 0.0}, "ground_state": {"method": "r²SCAN", "program": "our DFT code", "energy_above_hull_meV_per_atom": 4, "magnetic_order": "none"}, "notes_on_the_results": {"notes": ["The supercell has 48 atoms, and its images lie 10.3 Å apart. In that cell, at one mean-value k-point, away from Γ, VASP relaxed three starting distortions with PBEsol, in which none bound the electron, and then the likeliest of them with r²SCAN. In r²SCAN, at that k-point, the undistorted cell's lowest empty orbital is 35% on As, 34% on Zn, 25% on Si and 6% on P, counting only what lies within spheres about the atoms, which would miss much of it if it is s-like.", "No self-trapped electron was found. From the likeliest starting structure it spread too far to count as localised in both functionals, even when the forces that it exerts on the atoms were artificially increased. So the trapping energy is given as 0. A large polaron, wider than the cell, isn't ruled out."]}, "run_times": {"this_property": ["Our DFT code, r²SCAN single point (8 atoms, 60 k-points): 9 s on 4 vCPUs (AMD EPYC).", "Our DFT code, r²SCAN DFPT Γ-point phonons, permittivity and Born charges with their ground state (8 atoms, 128 k-points, 9×9×9 k-mesh for the density and further k-points of its own for the field's response): 88 s on 16 vCPUs (AMD EPYC)."]}}